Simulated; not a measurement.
{"material": "amorphous P₀.₇Si₀.₃O₂.₀₁N₀.₂₂ on GaN", "family": "amorphous insulators on GaN and silicon carbide", "design": {"channel": "GaN", "host": "P", "guest": "Si", "share": 0.3, "nitrogen": 0.1}, "what": "one periodic stack of amorphous P₀.₇Si₀.₃O₂.₀₁N₀.₂₂ and GaN(0001), with two interfaces", "formula": "Ga120H18N130O81P26Si11", "method": "Quenched from the melt with the learned potential PET-MAD, and partly relaxed in r²SCAN with the channel's inner planes held. The barriers use this stack's line-up, HSE06 edges for the channel, and dielectric-dependent PBE0 edges for the vibrating glass. The channel is two mirrored halves, whose backs are capped with hydrogen and face each other across a gap.", "check_against_measurements": {"summary": "Barriers for holes were compared with 18 photoemission values from three groups, mostly of simple oxides on GaN. A change of insulator within one group's values was 0.63 eV off, against 1.03 eV for predicting no change, but among the metal oxides alone it was hardly better than predicting no change. Barriers for electrons failed the same check (1.6 eV off, no better than no change), and oxynitrides, the interface's own dipole and the other properties are unchecked.", "properties": {"barrier for holes": {"bar": "missed, with an error in a change of 0.63 eV, where 0.5 was allowed and predicting no change gives 1.03", "least_change_taken_as_resolved": "0.65 eV"}}, "failed": {"barrier for electrons": "an error in a change of 1.63 eV, against a bar of 0.50 and 1.60 for predicting no change"}}, "known_limit": "Against 12 measured cases on GaN and SiC, ten of this method's conduction edges were within about 0.8 eV, as often high as low. MgO's was about 3 eV too low, and that of an oxide of Al and Ti 1.5 eV too high. So a change in the barrier for electrons between insulators was no better than predicting none.", "caveats": ["By our own rule, a cell is partly crystallised if its cations' strongest Bragg peak is over half a perfect crystal's. Glassy ones have 0.15 to 0.4 of it, and some lie between.", "The hybrid's gaps of these glasses can miss those of real films by about 2 eV either way. Silica's is 9.9 eV against a measured 8.9 (Afanas'ev and Stesmans, 2000), and MgO's barriers on GaN are 2.3 eV for holes and 0.1 for electrons, against a measured 1.2 and 2.8 (Supardan and colleagues, 2019)."], "quench_ps": 13.8, "partly_crystallised": false, "strongest_bragg_peak_of_the_cations": 0.294, "barriers_ev": {"electrons": 4.939, "holes": 0.788}, "r2scan_gap_at_one_k_point_ev": 0.723, "largest_force_left_ev_angstrom": 0.059, "structure_from_learned_potential": {"lattice_angstrom": [[9.567, 5.524, 0.0], [-9.567, 5.524, 0.0], [0.0, 0.0, 51.236]], "sites_fractional": [["Ga", 0.9992, 0.5015, 0.546], ["Ga", 0.1679, 0.8381, 0.5477], ["Ga", 0.0022, 0.9981, 0.5453], ["Ga", 0.1701, 0.3341, 0.5456], ["Ga", 0.3332, 0.6674, 0.5463], ["Ga", 0.3312, 0.1634, 0.5478], ["Ga", 0.4991, 0.498, 0.5469], ["Ga", 0.662, 0.827, 0.5488], ["Ga", 0.5105, 0.0063, 0.5514], ["Ga", 0.6721, 0.3389, 0.5469], ["Ga", 0.8356, 0.668, 0.544], ["Ga", 0.8397, 0.1665, 0.5461], ["N", 0.1678, 0.67, 0.5358], ["N", 0.3426, 0.0008, 0.5362], ["N", 0.1696, 0.1678, 0.5333], ["N", 0.3342, 0.5009, 0.5341], ["N", 0.5019, 0.8378, 0.5363], ["N", 0.4998, 0.3313, 0.5362], ["N", 0.6651, 0.6653, 0.5348], ["N", 0.8287, 0.9922, 0.5352], ["N", 0.6721, 0.17, 0.5363], ["N", 0.8345, 0.5005, 0.5326], ["N", 0.0021, 0.8338, 0.5333], ["N", 0.0032, 0.3366, 0.5344], ["Ga", 0.1668, 0.6676, 0.497], ["Ga", 0.3354, 0.0001, 0.4977], ["Ga", 0.1676, 0.1669, 0.4961], ["Ga", 0.3333, 0.4999, 0.4964], ["Ga", 0.5009, 0.8352, 0.4976], ["Ga", 0.4996, 0.3328, 0.4973], ["Ga", 0.6661, 0.6669, 0.4967], ["Ga", 0.8323, 0.998, 0.4969], ["Ga", 0.6666, 0.1665, 0.4974], ["Ga", 0.8333, 0.4995, 0.4956], ["Ga", 0.0009, 0.8338, 0.496], ["Ga", 0.0005, 0.334, 0.4964], ["N", 0.0, 0.5, 0.4844], ["N", 0.1667, 0.8333, 0.4844], ["N", 0.0, 0.0, 0.4844], ["N", 0.1667, 0.3333, 0.4844], ["N", 0.3333, 0.6667, 0.4844], ["N", 0.3333, 0.1667, 0.4844], ["N", 0.5, 0.5, 0.4844], ["N", 0.6667, 0.8333, 0.4844], ["N", 0.5, 0.0, 0.4844], ["N", 0.6667, 0.3333, 0.4844], ["N", 0.8333, 0.6667, 0.4844], ["N", 0.8333, 0.1667, 0.4844], ["Ga", 0.0, 0.5, 0.4462], ["Ga", 0.1667, 0.8333, 0.4462], ["Ga", 0.0, 0.0, 0.4462], ["Ga", 0.1667, 0.3333, 0.4462], ["Ga", 0.3333, 0.6667, 0.4462], ["Ga", 0.3333, 0.1667, 0.4462], ["Ga", 0.5, 0.5, 0.4462], ["Ga", 0.6667, 0.8333, 0.4462], ["Ga", 0.5, 0.0, 0.4462], ["Ga", 0.6667, 0.3333, 0.4462], ["Ga", 0.8333, 0.6667, 0.4462], ["Ga", 0.8333, 0.1667, 0.4462], ["N", 0.1667, 0.6667, 0.4337], ["N", 0.3333, 1.0, 0.4337], ["N", 0.1667, 0.1667, 0.4337], ["N", 0.3333, 0.5, 0.4337], ["N", 0.5, 0.8333, 0.4337], ["N", 0.5, 0.3333, 0.4337], ["N", 0.6667, 0.6667, 0.4337], ["N", 0.8333, 1.0, 0.4337], ["N", 0.6667, 0.1667, 0.4337], ["N", 0.8333, 0.5, 0.4337], ["N", 0.0, 0.8333, 0.4337], ["N", 1.0, 0.3333, 0.4337], ["Ga", 0.1667, 0.6667, 0.3955], ["Ga", 0.3333, 1.0, 0.3955], ["Ga", 0.1667, 0.1667, 0.3955], ["Ga", 0.3333, 0.5, 0.3955], ["Ga", 0.5, 0.8333, 0.3955], ["Ga", 0.5, 0.3333, 0.3955], ["Ga", 0.6667, 0.6667, 0.3955], ["Ga", 0.8333, 1.0, 0.3955], ["Ga", 0.6667, 0.1667, 0.3955], ["Ga", 0.8333, 0.5, 0.3955], ["Ga", 0.0, 0.8333, 0.3955], ["Ga", 1.0, 0.3333, 0.3955], ["N", 0.0, 0.5, 0.3831], ["N", 0.1667, 0.8333, 0.3831], ["N", 0.0, 0.0, 0.3831], ["N", 0.1667, 0.3333, 0.3831], ["N", 0.3333, 0.6667, 0.3831], ["N", 0.3333, 0.1667, 0.3831], ["N", 0.5, 0.5, 0.3831], ["N", 0.6667, 0.8333, 0.3831], ["N", 0.5, 0.0, 0.3831], ["N", 0.6667, 0.3333, 0.3831], ["N", 0.8333, 0.6667, 0.3831], ["N", 0.8333, 0.1667, 0.3831], ["Ga", 0.0, 0.5, 0.3449], ["Ga", 0.1667, 0.8333, 0.3449], ["Ga", 0.0, 0.0, 0.3449], ["Ga", 0.1667, 0.3333, 0.3449], ["Ga", 0.3333, 0.6667, 0.3449], ["Ga", 0.3333, 0.1667, 0.3449], ["Ga", 0.5, 0.5, 0.3449], ["Ga", 0.6667, 0.8333, 0.3449], ["Ga", 0.5, 0.0, 0.3449], ["Ga", 0.6667, 0.3333, 0.3449], ["Ga", 0.8333, 0.6667, 0.3449], ["Ga", 0.8333, 0.1667, 0.3449], ["N", 0.1667, 0.6667, 0.3324], ["N", 0.3333, 1.0, 0.3324], ["N", 0.1667, 0.1667, 0.3324], ["N", 0.3333, 0.5, 0.3324], ["N", 0.5, 0.8333, 0.3324], ["N", 0.5, 0.3333, 0.3324], ["N", 0.6667, 0.6667, 0.3324], ["N", 0.8333, 1.0, 0.3324], ["N", 0.6667, 0.1667, 0.3324], ["N", 0.8333, 0.5, 0.3324], ["N", 0.0, 0.8333, 0.3324], ["N", 1.0, 0.3333, 0.3324], ["H", 0.3333, 1.0, 0.3125], ["H", 0.1667, 0.1667, 0.3125], ["H", 0.3333, 0.5, 0.3125], ["H", 0.5, 0.8333, 0.3125], ["H", 0.6667, 0.6667, 0.3125], ["H", 0.6667, 0.1667, 0.3125], ["H", 0.8333, 0.5, 0.3125], ["H", 0.0, 0.8333, 0.3125], ["H", 1.0, 0.3333, 0.3125], ["Ga", 0.9963, 0.4936, 0.0033], ["Ga", 0.1671, 0.8244, 0.0003], ["Ga", 0.9962, 0.999, 0.0014], ["Ga", 0.167, 0.3277, 0.0016], ["Ga", 0.3311, 0.6601, 0.004], ["Ga", 0.3278, 0.1588, 0.9997], ["Ga", 0.4949, 0.4954, 0.0012], ["Ga", 0.6627, 0.824, 0.9965], ["Ga", 0.4993, 0.9973, 0.0005], ["Ga", 0.6653, 0.3386, 0.996], ["Ga", 0.8379, 0.666, 0.0024], ["Ga", 0.8297, 0.1632, 0.9987], ["N", 0.1625, 0.6586, 0.0144], ["N", 0.3317, 0.9952, 0.0122], ["N", 0.1673, 0.163, 0.0136], ["N", 0.331, 0.4949, 0.0147], ["N", 0.4982, 0.8302, 0.0132], ["N", 0.4961, 0.3273, 0.0109], ["N", 0.6646, 0.661, 0.0121], ["N", 0.8242, 0.9951, 0.0116], ["N", 0.6661, 0.1713, 0.0104], ["N", 0.8288, 0.4947, 0.0131], ["N", 0.0051, 0.8356, 0.0129], ["N", 0.9974, 0.3248, 0.0124], ["Ga", 0.1662, 0.6662, 0.0519], ["Ga", 0.3333, 0.9995, 0.0505], ["Ga", 0.1675, 0.1663, 0.0512], ["Ga", 0.3332, 0.4991, 0.0519], ["Ga", 0.501, 0.8338, 0.0509], ["Ga", 0.5, 0.3322, 0.0499], ["Ga", 0.666, 0.6668, 0.0504], ["Ga", 0.831, 0.999, 0.05], ["Ga", 0.6672, 0.1685, 0.0496], ["Ga", 0.8314, 0.4984, 0.051], ["Ga", 0.0015, 0.8344, 0.051], ["Ga", 0.9995, 0.3311, 0.0509], ["N", 0.0, 0.5, 0.0632], ["N", 0.1667, 0.8333, 0.0632], ["N", 0.0, 0.0, 0.0632], ["N", 0.1667, 0.3333, 0.0632], ["N", 0.3333, 0.6667, 0.0632], ["N", 0.3333, 0.1667, 0.0632], ["N", 0.5, 0.5, 0.0632], ["N", 0.6667, 0.8333, 0.0632], ["N", 0.5, 0.0, 0.0632], ["N", 0.6667, 0.3333, 0.0632], ["N", 0.8333, 0.6667, 0.0632], ["N", 0.8333, 0.1667, 0.0632], ["Ga", 0.0, 0.5, 0.1014], ["Ga", 0.1667, 0.8333, 0.1014], ["Ga", 0.0, 0.0, 0.1014], ["Ga", 0.1667, 0.3333, 0.1014], ["Ga", 0.3333, 0.6667, 0.1014], ["Ga", 0.3333, 0.1667, 0.1014], ["Ga", 0.5, 0.5, 0.1014], ["Ga", 0.6667, 0.8333, 0.1014], ["Ga", 0.5, 0.0, 0.1014], ["Ga", 0.6667, 0.3333, 0.1014], ["Ga", 0.8333, 0.6667, 0.1014], ["Ga", 0.8333, 0.1667, 0.1014], ["N", 0.1667, 0.6667, 0.1139], ["N", 0.3333, 1.0, 0.1139], ["N", 0.1667, 0.1667, 0.1139], ["N", 0.3333, 0.5, 0.1139], ["N", 0.5, 0.8333, 0.1139], ["N", 0.5, 0.3333, 0.1139], ["N", 0.6667, 0.6667, 0.1139], ["N", 0.8333, 1.0, 0.1139], ["N", 0.6667, 0.1667, 0.1139], ["N", 0.8333, 0.5, 0.1139], ["N", 0.0, 0.8333, 0.1139], ["N", 1.0, 0.3333, 0.1139], ["Ga", 0.1667, 0.6667, 0.1521], ["Ga", 0.3333, 1.0, 0.1521], ["Ga", 0.1667, 0.1667, 0.1521], ["Ga", 0.3333, 0.5, 0.1521], ["Ga", 0.5, 0.8333, 0.1521], ["Ga", 0.5, 0.3333, 0.1521], ["Ga", 0.6667, 0.6667, 0.1521], ["Ga", 0.8333, 1.0, 0.1521], ["Ga", 0.6667, 0.1667, 0.1521], ["Ga", 0.8333, 0.5, 0.1521], ["Ga", 0.0, 0.8333, 0.1521], ["Ga", 1.0, 0.3333, 0.1521], ["N", 0.0, 0.5, 0.1646], ["N", 0.1667, 0.8333, 0.1646], ["N", 0.0, 0.0, 0.1646], ["N", 0.1667, 0.3333, 0.1646], ["N", 0.3333, 0.6667, 0.1646], ["N", 0.3333, 0.1667, 0.1646], ["N", 0.5, 0.5, 0.1646], ["N", 0.6667, 0.8333, 0.1646], ["N", 0.5, 0.0, 0.1646], ["N", 0.6667, 0.3333, 0.1646], ["N", 0.8333, 0.6667, 0.1646], ["N", 0.8333, 0.1667, 0.1646], ["Ga", 0.0, 0.5, 0.2028], ["Ga", 0.1667, 0.8333, 0.2028], ["Ga", 0.0, 0.0, 0.2028], ["Ga", 0.1667, 0.3333, 0.2028], ["Ga", 0.3333, 0.6667, 0.2028], ["Ga", 0.3333, 0.1667, 0.2028], ["Ga", 0.5, 0.5, 0.2028], ["Ga", 0.6667, 0.8333, 0.2028], ["Ga", 0.5, 0.0, 0.2028], ["Ga", 0.6667, 0.3333, 0.2028], ["Ga", 0.8333, 0.6667, 0.2028], ["Ga", 0.8333, 0.1667, 0.2028], ["N", 0.1667, 0.6667, 0.2153], ["N", 0.3333, 1.0, 0.2153], ["N", 0.1667, 0.1667, 0.2153], ["N", 0.3333, 0.5, 0.2153], ["N", 0.5, 0.8333, 0.2153], ["N", 0.5, 0.3333, 0.2153], ["N", 0.6667, 0.6667, 0.2153], ["N", 0.8333, 1.0, 0.2153], ["N", 0.6667, 0.1667, 0.2153], ["N", 0.8333, 0.5, 0.2153], ["N", 0.0, 0.8333, 0.2153], ["N", 1.0, 0.3333, 0.2153], ["H", 0.3333, 1.0, 0.2352], ["H", 0.1667, 0.1667, 0.2352], ["H", 0.3333, 0.5, 0.2352], ["H", 0.5, 0.8333, 0.2352], ["H", 0.6667, 0.6667, 0.2352], ["H", 0.6667, 0.1667, 0.2352], ["H", 0.8333, 0.5, 0.2352], ["H", 0.0, 0.8333, 0.2352], ["H", 1.0, 0.3333, 0.2352], ["N", 0.9506, 0.0313, 0.7548], ["P", 0.0261, 0.1654, 0.5903], ["N", 0.6444, 0.6121, 0.6426], ["O", 0.4143, 0.8013, 0.8449], ["N", 0.9002, 0.6998, 0.6598], ["N", 0.387, 0.8055, 0.9301], ["O", 0.4229, 0.2294, 0.9204], ["P", 0.8309, 0.155, 0.9319], ["Si", 0.0095, 0.0291, 0.9382], ["O", 0.288, 0.5992, 0.967], ["P", 0.4885, 0.1889, 0.8403], ["O", 0.7808, 0.8171, 0.9675], ["P", 0.7569, 0.8748, 0.8642], ["O", 0.7437, 0.015, 0.6243], ["O", 0.8894, 0.1551, 0.5804], ["O", 0.5911, 0.8773, 0.8114], ["O", 0.3783, 0.018, 0.6738], ["N", 0.6633, 0.9793, 0.9272], ["P", 0.3413, 0.3595, 0.6851], ["P", 0.7882, 0.7403, 0.6528], ["Si", 0.4822, 0.3119, 0.8902], ["O", 0.9532, 0.1716, 0.7111], ["O", 0.4326, 0.218, 0.638], ["P", 0.5014, 0.7465, 0.8302], ["N", 0.6048, 0.1877, 0.6712], ["P", 0.3322, 0.3147, 0.8566], ["O", 0.9345, 0.0641, 0.6641], ["O", 0.8632, 0.4811, 0.9257], ["O", 0.5452, 0.2404, 0.8688], ["O", 0.723, 0.9911, 0.8726], ["O", 0.8108, 0.1617, 0.9614], ["O", 0.0217, 0.0603, 0.9681], ["P", 0.9498, 0.1256, 0.7782], ["O", 0.9048, 0.6828, 0.9677], ["O", 0.5698, 0.94, 0.6856], ["O", 0.1898, 0.2456, 0.6776], ["P", 0.9271, 0.9241, 0.8164], ["O", 0.7879, 0.8342, 0.7992], ["P", 0.4715, 0.6408, 0.5925], ["O", 0.1183, 0.5887, 0.9291], ["O", 0.4281, 0.6115, 0.818], ["O", 0.5356, 0.7139, 0.7165], ["O", 0.8057, 0.8171, 0.8842], ["O", 0.7069, 0.3872, 0.5821], ["O", 0.1509, 0.3054, 0.5819], ["O", 0.5932, 0.208, 0.8212], ["O", 0.8624, 0.9581, 0.8414], ["O", 0.164, 0.1081, 0.9251], ["Si", 0.3828, 0.9083, 0.861], ["Si", 0.3493, 0.8945, 0.9071], ["P", 0.6878, 0.8881, 0.7879], ["O", 0.305, 0.1315, 0.5831], ["O", 0.9707, 0.5129, 0.5815], ["O", 0.1586, 0.0017, 0.6236], ["Si", 0.6534, 0.032, 0.8964], ["O", 0.3462, 0.6502, 0.5822], ["P", 0.837, 0.7461, 0.9505], ["O", 0.8432, 0.5387, 0.6196], ["O", 0.0072, 0.8564, 0.8215], ["O", 0.4763, 0.512, 0.5829], ["O", 0.2021, 0.7858, 0.9669], ["O", 0.9253, 0.0937, 0.923], ["O", 0.5128, 0.9763, 0.6389], ["O", 0.5013, 0.7076, 0.6681], ["O", 0.3224, 0.4895, 0.925], ["P", 0.9126, 0.0261, 0.7258], ["O", 0.5513, 0.799, 0.965], ["O", 0.0149, 0.1576, 0.6203], ["Si", 0.7073, 0.4629, 0.933], ["O", 0.8494, 0.862, 0.6317], ["N", 0.6046, 0.8089, 0.7639], ["O", 0.0142, 0.2754, 0.7765], ["O", 0.3899, 0.4476, 0.6585], ["P", 0.3236, 0.4751, 0.9532], ["O", 0.0194, 0.0054, 0.7072], ["Si", 0.2439, 0.6965, 0.9489], ["O", 0.9724, 0.4679, 0.9678], ["Si", 0.6368, 0.0668, 0.6154], ["O", 0.571, 0.0355, 0.587], ["N", 0.7497, 0.9159, 0.7193], ["O", 0.15, 0.8701, 0.5822], ["O", 0.2821, 0.9723, 0.9237], ["N", 0.036, 0.0287, 0.5816], ["O", 0.7824, 0.0509, 0.7864], ["P", 0.5355, 0.8997, 0.9474], ["O", 0.3745, 0.0239, 0.8435], ["O", 0.3062, 0.2071, 0.8792], ["O", 0.7291, 0.624, 0.9339], ["O", 0.364, 0.4352, 0.7091], ["O", 0.2026, 0.3442, 0.9659], ["O", 0.4225, 0.2686, 0.6863], ["P", 0.9157, 0.5777, 0.6484], ["O", 0.7538, 0.8089, 0.6765], ["P", 0.5188, 0.0143, 0.668], ["Si", 0.6257, 0.8172, 0.6923], ["O", 0.9715, 0.3276, 0.9299], ["O", 0.7089, 0.2321, 0.6258], ["O", 0.9464, 0.8611, 0.932], ["O", 0.463, 0.508, 0.9658], ["O", 0.2247, 0.3407, 0.8468], ["O", 0.436, 0.6199, 0.6229], ["O", 0.6166, 0.7592, 0.8507], ["O", 0.8408, 0.651, 0.5796], ["P", 0.6582, 0.7673, 0.7383], ["O", 0.6087, 0.7738, 0.5852], ["O", 0.0457, 0.5752, 0.6493], ["O", 0.6293, 0.413, 0.9059], ["O", 0.2518, 0.8179, 0.8815], ["N", 0.4921, 0.9879, 0.8877], ["O", 0.8646, 0.2502, 0.664], ["P", 0.5033, 0.6018, 0.6491], ["O", 0.7729, 0.1924, 0.906], ["O", 0.6606, 0.3822, 0.9606], ["O", 0.7819, 0.4299, 0.6603], ["O", 0.722, 0.6796, 0.7402], ["O", 0.3949, 0.2565, 0.8336], ["O", 0.0034, 0.0712, 0.8029], ["P", 0.2991, 0.1119, 0.934], ["Si", 0.0342, 0.1337, 0.6882], ["P", 0.4526, 0.1871, 0.6646], ["O", 0.3156, 0.1224, 0.9632], ["P", 0.8417, 0.5216, 0.5902], ["O", 0.5144, 0.0048, 0.964], ["Si", 0.8846, 0.0235, 0.635], ["P", 0.7584, 0.2814, 0.6551], ["O", 0.4708, 0.4323, 0.8709], ["P", 0.1684, 0.0066, 0.5951], ["P", 0.9775, 0.4628, 0.9386]]}, "structure_after_r2scan": {"lattice_angstrom": [[9.567, 5.524, 0.0], [-9.567, 5.524, 0.0], [0.0, 0.0, 51.236]], "sites_fractional": [["Ga", 0.9993, 0.5018, 0.5463], ["Ga", 0.1682, 0.8384, 0.5479], ["Ga", 0.0016, 0.9982, 0.5457], ["Ga", 0.1693, 0.3331, 0.5462], ["Ga", 0.3331, 0.6671, 0.5465], ["Ga", 0.3311, 0.1633, 0.548], ["Ga", 0.4989, 0.4983, 0.5475], ["Ga", 0.6615, 0.8269, 0.5491], ["Ga", 0.5105, 0.0053, 0.5512], ["Ga", 0.6725, 0.3395, 0.5475], ["Ga", 0.8356, 0.6682, 0.5444], ["Ga", 0.839, 0.1664, 0.5465], ["N", 0.1679, 0.6703, 0.5358], ["N", 0.3426, 0.001, 0.5361], ["N", 0.1695, 0.1679, 0.5334], ["N", 0.3335, 0.4999, 0.5344], ["N", 0.5017, 0.837, 0.5361], ["N", 0.5002, 0.332, 0.5365], ["N", 0.6649, 0.6652, 0.535], ["N", 0.8284, 0.9925, 0.5353], ["N", 0.6724, 0.1708, 0.5364], ["N", 0.8346, 0.5009, 0.5327], ["N", 0.0021, 0.8342, 0.5335], ["N", 0.0031, 0.3367, 0.5346], ["Ga", 0.1668, 0.6677, 0.4972], ["Ga", 0.3355, 0.0002, 0.4978], ["Ga", 0.1676, 0.1671, 0.4963], ["Ga", 0.3331, 0.4996, 0.4966], ["Ga", 0.5009, 0.8352, 0.4976], ["Ga", 0.4997, 0.3329, 0.4975], ["Ga", 0.6661, 0.6669, 0.4969], ["Ga", 0.8321, 0.998, 0.4971], ["Ga", 0.6667, 0.1668, 0.4976], ["Ga", 0.8333, 0.4996, 0.4958], ["Ga", 0.0008, 0.8338, 0.4961], ["Ga", 0.0006, 0.334, 0.4967], ["N", 0.0, 0.5, 0.4844], ["N", 0.1667, 0.8333, 0.4844], ["N", 0.0, 0.0, 0.4844], ["N", 0.1667, 0.3333, 0.4844], ["N", 0.3333, 0.6667, 0.4844], ["N", 0.3333, 0.1667, 0.4844], ["N", 0.5, 0.5, 0.4844], ["N", 0.6667, 0.8333, 0.4844], ["N", 0.5, 0.0, 0.4844], ["N", 0.6667, 0.3333, 0.4844], ["N", 0.8333, 0.6667, 0.4844], ["N", 0.8333, 0.1667, 0.4844], ["Ga", 0.0, 0.5, 0.4462], ["Ga", 0.1667, 0.8333, 0.4462], ["Ga", 0.0, 0.0, 0.4462], ["Ga", 0.1667, 0.3333, 0.4462], ["Ga", 0.3333, 0.6667, 0.4462], ["Ga", 0.3333, 0.1667, 0.4462], ["Ga", 0.5, 0.5, 0.4462], ["Ga", 0.6667, 0.8333, 0.4462], ["Ga", 0.5, 0.0, 0.4462], ["Ga", 0.6667, 0.3333, 0.4462], ["Ga", 0.8333, 0.6667, 0.4462], ["Ga", 0.8333, 0.1667, 0.4462], ["N", 0.1667, 0.6667, 0.4337], ["N", 0.3333, 1.0, 0.4337], ["N", 0.1667, 0.1667, 0.4337], ["N", 0.3333, 0.5, 0.4337], ["N", 0.5, 0.8333, 0.4337], ["N", 0.5, 0.3333, 0.4337], ["N", 0.6667, 0.6667, 0.4337], ["N", 0.8333, 1.0, 0.4337], ["N", 0.6667, 0.1667, 0.4337], ["N", 0.8333, 0.5, 0.4337], ["N", 0.0, 0.8333, 0.4337], ["N", 1.0, 0.3333, 0.4337], ["Ga", 0.1667, 0.6667, 0.3955], ["Ga", 0.3333, 1.0, 0.3955], ["Ga", 0.1667, 0.1667, 0.3955], ["Ga", 0.3333, 0.5, 0.3955], ["Ga", 0.5, 0.8333, 0.3955], ["Ga", 0.5, 0.3333, 0.3955], ["Ga", 0.6667, 0.6667, 0.3955], ["Ga", 0.8333, 1.0, 0.3955], ["Ga", 0.6667, 0.1667, 0.3955], ["Ga", 0.8333, 0.5, 0.3955], ["Ga", 0.0, 0.8333, 0.3955], ["Ga", 1.0, 0.3333, 0.3955], ["N", 0.0, 0.5, 0.3831], ["N", 0.1667, 0.8333, 0.3831], ["N", 0.0, 0.0, 0.3831], ["N", 0.1667, 0.3333, 0.3831], ["N", 0.3333, 0.6667, 0.3831], ["N", 0.3333, 0.1667, 0.3831], ["N", 0.5, 0.5, 0.3831], ["N", 0.6667, 0.8333, 0.3831], ["N", 0.5, 0.0, 0.3831], ["N", 0.6667, 0.3333, 0.3831], ["N", 0.8333, 0.6667, 0.3831], ["N", 0.8333, 0.1667, 0.3831], ["Ga", 0.0, 0.5, 0.3449], ["Ga", 0.1667, 0.8333, 0.3449], ["Ga", 0.0, 0.0, 0.3449], ["Ga", 0.1667, 0.3333, 0.3449], ["Ga", 0.3333, 0.6667, 0.3449], ["Ga", 0.3333, 0.1667, 0.3449], ["Ga", 0.5, 0.5, 0.3449], ["Ga", 0.6667, 0.8333, 0.3449], ["Ga", 0.5, 0.0, 0.3449], ["Ga", 0.6667, 0.3333, 0.3449], ["Ga", 0.8333, 0.6667, 0.3449], ["Ga", 0.8333, 0.1667, 0.3449], ["N", 0.1667, 0.6667, 0.3324], ["N", 0.3333, 1.0, 0.3324], ["N", 0.1667, 0.1667, 0.3324], ["N", 0.3333, 0.5, 0.3324], ["N", 0.5, 0.8333, 0.3324], ["N", 0.5, 0.3333, 0.3324], ["N", 0.6667, 0.6667, 0.3324], ["N", 0.8333, 1.0, 0.3324], ["N", 0.6667, 0.1667, 0.3324], ["N", 0.8333, 0.5, 0.3324], ["N", 0.0, 0.8333, 0.3324], ["N", 1.0, 0.3333, 0.3324], ["H", 0.3333, 1.0, 0.3125], ["H", 0.1667, 0.1667, 0.3125], ["H", 0.3333, 0.5, 0.3125], ["H", 0.5, 0.8333, 0.3125], ["H", 0.6667, 0.6667, 0.3125], ["H", 0.6667, 0.1667, 0.3125], ["H", 0.8333, 0.5, 0.3125], ["H", 0.0, 0.8333, 0.3125], ["H", 1.0, 0.3333, 0.3125], ["Ga", 0.9978, 0.4969, 0.0031], ["Ga", 0.1685, 0.8282, 0.0004], ["Ga", 0.9968, 0.0028, 0.0012], ["Ga", 0.1684, 0.3311, 0.0011], ["Ga", 0.3316, 0.6638, 0.0037], ["Ga", 0.329, 0.1622, 0.0006], ["Ga", 0.4967, 0.4993, 0.001], ["Ga", 0.6631, 0.8278, 0.996], ["Ga", 0.5005, 0.0012, 0.0005], ["Ga", 0.6671, 0.342, 0.9959], ["Ga", 0.839, 0.6696, 0.0017], ["Ga", 0.8309, 0.1664, 0.9983], ["N", 0.1635, 0.6617, 0.0145], ["N", 0.333, 0.9983, 0.0126], ["N", 0.1677, 0.1667, 0.0137], ["N", 0.3321, 0.4984, 0.0146], ["N", 0.4988, 0.8331, 0.0131], ["N", 0.4981, 0.3312, 0.011], ["N", 0.6662, 0.6648, 0.012], ["N", 0.8242, 0.9977, 0.0116], ["N", 0.6679, 0.1747, 0.0107], ["N", 0.8306, 0.4987, 0.0129], ["N", 0.006, 0.8391, 0.0127], ["N", 0.9988, 0.328, 0.0122], ["Ga", 0.1664, 0.6665, 0.0518], ["Ga", 0.3335, 0.9997, 0.0506], ["Ga", 0.1672, 0.1669, 0.0511], ["Ga", 0.3332, 0.4994, 0.0517], ["Ga", 0.5011, 0.8341, 0.0507], ["Ga", 0.5005, 0.333, 0.0499], ["Ga", 0.6663, 0.6674, 0.0502], ["Ga", 0.8306, 0.9993, 0.0498], ["Ga", 0.6675, 0.169, 0.0495], ["Ga", 0.8315, 0.499, 0.0508], ["Ga", 0.0015, 0.8348, 0.0508], ["Ga", 0.9997, 0.3314, 0.0506], ["N", 0.0, 0.5, 0.0632], ["N", 0.1667, 0.8333, 0.0632], ["N", 0.0, 0.0, 0.0632], ["N", 0.1667, 0.3333, 0.0632], ["N", 0.3333, 0.6667, 0.0632], ["N", 0.3333, 0.1667, 0.0632], ["N", 0.5, 0.5, 0.0632], ["N", 0.6667, 0.8333, 0.0632], ["N", 0.5, 0.0, 0.0632], ["N", 0.6667, 0.3333, 0.0632], ["N", 0.8333, 0.6667, 0.0632], ["N", 0.8333, 0.1667, 0.0632], ["Ga", 0.0, 0.5, 0.1014], ["Ga", 0.1667, 0.8333, 0.1014], ["Ga", 0.0, 0.0, 0.1014], ["Ga", 0.1667, 0.3333, 0.1014], ["Ga", 0.3333, 0.6667, 0.1014], ["Ga", 0.3333, 0.1667, 0.1014], ["Ga", 0.5, 0.5, 0.1014], ["Ga", 0.6667, 0.8333, 0.1014], ["Ga", 0.5, 0.0, 0.1014], ["Ga", 0.6667, 0.3333, 0.1014], ["Ga", 0.8333, 0.6667, 0.1014], ["Ga", 0.8333, 0.1667, 0.1014], ["N", 0.1667, 0.6667, 0.1139], ["N", 0.3333, 1.0, 0.1139], ["N", 0.1667, 0.1667, 0.1139], ["N", 0.3333, 0.5, 0.1139], ["N", 0.5, 0.8333, 0.1139], ["N", 0.5, 0.3333, 0.1139], ["N", 0.6667, 0.6667, 0.1139], ["N", 0.8333, 1.0, 0.1139], ["N", 0.6667, 0.1667, 0.1139], ["N", 0.8333, 0.5, 0.1139], ["N", 0.0, 0.8333, 0.1139], ["N", 1.0, 0.3333, 0.1139], ["Ga", 0.1667, 0.6667, 0.1521], ["Ga", 0.3333, 1.0, 0.1521], ["Ga", 0.1667, 0.1667, 0.1521], ["Ga", 0.3333, 0.5, 0.1521], ["Ga", 0.5, 0.8333, 0.1521], ["Ga", 0.5, 0.3333, 0.1521], ["Ga", 0.6667, 0.6667, 0.1521], ["Ga", 0.8333, 1.0, 0.1521], ["Ga", 0.6667, 0.1667, 0.1521], ["Ga", 0.8333, 0.5, 0.1521], ["Ga", 0.0, 0.8333, 0.1521], ["Ga", 1.0, 0.3333, 0.1521], ["N", 0.0, 0.5, 0.1646], ["N", 0.1667, 0.8333, 0.1646], ["N", 0.0, 0.0, 0.1646], ["N", 0.1667, 0.3333, 0.1646], ["N", 0.3333, 0.6667, 0.1646], ["N", 0.3333, 0.1667, 0.1646], ["N", 0.5, 0.5, 0.1646], ["N", 0.6667, 0.8333, 0.1646], ["N", 0.5, 0.0, 0.1646], ["N", 0.6667, 0.3333, 0.1646], ["N", 0.8333, 0.6667, 0.1646], ["N", 0.8333, 0.1667, 0.1646], ["Ga", 0.0, 0.5, 0.2028], ["Ga", 0.1667, 0.8333, 0.2028], ["Ga", 0.0, 0.0, 0.2028], ["Ga", 0.1667, 0.3333, 0.2028], ["Ga", 0.3333, 0.6667, 0.2028], ["Ga", 0.3333, 0.1667, 0.2028], ["Ga", 0.5, 0.5, 0.2028], ["Ga", 0.6667, 0.8333, 0.2028], ["Ga", 0.5, 0.0, 0.2028], ["Ga", 0.6667, 0.3333, 0.2028], ["Ga", 0.8333, 0.6667, 0.2028], ["Ga", 0.8333, 0.1667, 0.2028], ["N", 0.1667, 0.6667, 0.2153], ["N", 0.3333, 1.0, 0.2153], ["N", 0.1667, 0.1667, 0.2153], ["N", 0.3333, 0.5, 0.2153], ["N", 0.5, 0.8333, 0.2153], ["N", 0.5, 0.3333, 0.2153], ["N", 0.6667, 0.6667, 0.2153], ["N", 0.8333, 1.0, 0.2153], ["N", 0.6667, 0.1667, 0.2153], ["N", 0.8333, 0.5, 0.2153], ["N", 0.0, 0.8333, 0.2153], ["N", 1.0, 0.3333, 0.2153], ["H", 0.3333, 1.0, 0.2352], ["H", 0.1667, 0.1667, 0.2352], ["H", 0.3333, 0.5, 0.2352], ["H", 0.5, 0.8333, 0.2352], ["H", 0.6667, 0.6667, 0.2352], ["H", 0.6667, 0.1667, 0.2352], ["H", 0.8333, 0.5, 0.2352], ["H", 0.0, 0.8333, 0.2352], ["H", 1.0, 0.3333, 0.2352], ["N", 0.9324, 0.0543, 0.7555], ["P", 0.023, 0.1637, 0.5908], ["N", 0.6406, 0.6095, 0.643], ["O", 0.4239, 0.8219, 0.8498], ["N", 0.8922, 0.6917, 0.6618], ["N", 0.39, 0.8224, 0.9296], ["O", 0.425, 0.2429, 0.9236], ["P", 0.8346, 0.1712, 0.9322], ["Si", 0.0072, 0.04, 0.9383], ["O", 0.2949, 0.6107, 0.9666], ["P", 0.4858, 0.2157, 0.8377], ["O", 0.7754, 0.8155, 0.9671], ["P", 0.7593, 0.9022, 0.8651], ["O", 0.7418, 0.0084, 0.6238], ["O", 0.8871, 0.1545, 0.5807], ["O", 0.578, 0.8845, 0.8129], ["O", 0.3664, 0.0063, 0.6711], ["N", 0.6648, 0.9985, 0.9271], ["P", 0.3359, 0.3556, 0.6837], ["P", 0.783, 0.7358, 0.6541], ["Si", 0.4821, 0.3015, 0.8913], ["O", 0.9378, 0.1815, 0.71], ["O", 0.432, 0.2131, 0.6355], ["P", 0.4989, 0.7602, 0.8335], ["N", 0.5931, 0.1779, 0.6702], ["P", 0.2888, 0.2568, 0.8641], ["O", 0.93, 0.0601, 0.6646], ["O", 0.8705, 0.4926, 0.9257], ["O", 0.5592, 0.2724, 0.865], ["O", 0.714, 0.0127, 0.8721], ["O", 0.8129, 0.1788, 0.9616], ["O", 0.0118, 0.0682, 0.9684], ["P", 0.9369, 0.1439, 0.7799], ["O", 0.908, 0.6911, 0.9672], ["O", 0.5556, 0.9295, 0.6849], ["O", 0.1782, 0.2554, 0.6782], ["P", 0.9216, 0.9417, 0.8171], ["O", 0.7797, 0.8499, 0.8005], ["P", 0.4707, 0.6417, 0.593], ["O", 0.1257, 0.6013, 0.9286], ["O", 0.4162, 0.6205, 0.8236], ["O", 0.5312, 0.716, 0.7183], ["O", 0.8121, 0.8559, 0.8864], ["O", 0.7096, 0.3891, 0.5826], ["O", 0.1479, 0.3041, 0.5824], ["O", 0.5756, 0.2604, 0.815], ["O", 0.8598, 0.9824, 0.8418], ["O", 0.164, 0.1246, 0.9262], ["Si", 0.3904, 0.9372, 0.8619], ["Si", 0.3483, 0.9158, 0.9076], ["P", 0.6786, 0.9027, 0.7894], ["O", 0.3033, 0.1321, 0.5831], ["O", 0.9728, 0.5158, 0.5817], ["O", 0.1579, 0.0025, 0.6236], ["Si", 0.6538, 0.0568, 0.8969], ["O", 0.3461, 0.6513, 0.5823], ["P", 0.8386, 0.7522, 0.9498], ["O", 0.8499, 0.5447, 0.62], ["O", 0.9991, 0.872, 0.8229], ["O", 0.4749, 0.5124, 0.5833], ["O", 0.207, 0.7927, 0.9674], ["O", 0.9233, 0.1042, 0.9233], ["O", 0.509, 0.9671, 0.6378], ["O", 0.4923, 0.6952, 0.6695], ["O", 0.3284, 0.5027, 0.925], ["P", 0.8994, 0.0409, 0.7263], ["O", 0.5552, 0.8156, 0.9645], ["O", 0.0118, 0.1544, 0.6207], ["Si", 0.7122, 0.4681, 0.9326], ["O", 0.8494, 0.8574, 0.6329], ["N", 0.5965, 0.8299, 0.7648], ["O", 0.0002, 0.294, 0.7801], ["O", 0.383, 0.44, 0.6565], ["P", 0.3296, 0.4864, 0.953], ["O", 0.0134, 0.0215, 0.7095], ["Si", 0.2507, 0.7084, 0.9484], ["O", 0.9835, 0.4841, 0.9676], ["Si", 0.634, 0.0597, 0.6151], ["O", 0.5705, 0.0296, 0.5864], ["N", 0.7402, 0.9234, 0.7192], ["O", 0.1499, 0.8709, 0.5823], ["O", 0.2761, 0.9818, 0.926], ["N", 0.0335, 0.0275, 0.5819], ["O", 0.7718, 0.0664, 0.7897], ["P", 0.5378, 0.9155, 0.947], ["O", 0.4023, 0.0464, 0.8404], ["O", 0.3145, 0.1539, 0.8816], ["O", 0.735, 0.6302, 0.9326], ["O", 0.3781, 0.4372, 0.7073], ["O", 0.2088, 0.3546, 0.9657], ["O", 0.3981, 0.2481, 0.6835], ["P", 0.9089, 0.5707, 0.65], ["O", 0.7467, 0.8042, 0.6774], ["P", 0.5088, 0.0047, 0.6668], ["Si", 0.6182, 0.8131, 0.6933], ["O", 0.9798, 0.3398, 0.9304], ["O", 0.703, 0.2245, 0.625], ["O", 0.9491, 0.8724, 0.9324], ["O", 0.4686, 0.5183, 0.9659], ["O", 0.1508, 0.2393, 0.8609], ["O", 0.436, 0.6242, 0.6231], ["O", 0.6231, 0.7773, 0.8521], ["O", 0.8412, 0.6521, 0.5798], ["P", 0.653, 0.7824, 0.7403], ["O", 0.6083, 0.7738, 0.5853], ["O", 0.0371, 0.5655, 0.6519], ["O", 0.6323, 0.4082, 0.9058], ["O", 0.2544, 0.8468, 0.8815], ["N", 0.493, 0.0219, 0.8895], ["O", 0.8541, 0.2421, 0.6636], ["P", 0.4985, 0.5972, 0.6494], ["O", 0.7766, 0.2141, 0.9071], ["O", 0.6673, 0.3929, 0.9608], ["O", 0.7701, 0.4212, 0.6594], ["O", 0.7243, 0.7035, 0.7449], ["O", 0.3603, 0.2488, 0.8369], ["O", 0.9983, 0.0856, 0.8027], ["P", 0.2959, 0.1231, 0.9355], ["Si", 0.0242, 0.1412, 0.6888], ["P", 0.4404, 0.1753, 0.6622], ["O", 0.3057, 0.1281, 0.9648], ["P", 0.844, 0.5241, 0.5908], ["O", 0.5155, 0.0178, 0.9644], ["Si", 0.8818, 0.0184, 0.6356], ["P", 0.7481, 0.2729, 0.6546], ["O", 0.412, 0.392, 0.8783], ["P", 0.1675, 0.007, 0.5952], ["P", 0.9858, 0.4758, 0.9384]]}, "definitions": "The barrier for holes is the channel's valence edge less the insulator's, and that for electrons is the insulator's conduction edge less the channel's. By our own rule, the glass's valence edge passes over one filled level for every 20 anions, which in oxides usually puts it 0.2 to 0.7 eV under the highest, and with nitrogen can put it further. Its conduction edge passes over up to as many empty levels that are spread over fewer than ten atoms.", "run_times": ["r²SCAN and HSE06 on the channel's crystal (4 atoms): 11 s on 16 vCPUs (Intel Xeon).", "melt, quench and vibrations of the glass with PET-MAD, 6 runs (110 atoms): 2,059 to 2,691 s each on 4 vCPUs (AMD EPYC).", "r²SCAN relaxation of the glass in the DFT code, with no result: 6,489 s on 16 vCPUs (Intel Xeon).", "r²SCAN relaxation of the glass in the DFT code, 5 runs (110 atoms): 301 to 938 s each on 16 vCPUs (Intel Xeon).", "levels of the glass in the DFT code, once with HSE06 and twice with dielectric-dependent PBE0, 5 runs (110 atoms): 314 to 472 s each on 16 vCPUs (Intel Xeon).", "melt and quench of the insulator on the channel with PET-MAD, 10 runs (296 atoms): 1,608 to 2,346 s each on 16 vCPUs (AMD EPYC).", "r²SCAN relaxation of the stack in the DFT code, 10 runs (386 atoms): 638 to 2,522 s each on 16 vCPUs (Intel Xeon)."]}